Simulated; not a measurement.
{"formula": "In4(P2S6)3", "space_group": "P2_1/c", "property": "relaxed structure and ground state", "method": {"name": "LDA", "program": "dft", "in_general": "The crystal is relaxed with density functional theory in a plane-wave PAW code, using LDA, the local density approximation, with spin. DFT starts from a learned potential's guess (PET-MAD or PET-OMat) where that lies near the starting structure, and from the starting structure too where the guess goes far. A few collinear magnetic orders are tried wherever a moment survives, and the relaxation keeps the starting symmetry unless such an order lowers it. All this is at 0 K, for perfectly ordered crystals, without zero-point energy, spin–orbit coupling, a Hubbard U or long-range dispersion forces.", "caveats": ["Its PAW files were made for PBE, and in tests two programs' LDA formation energies typically differed by 0.01 eV per atom, and by 0.02 in oxides."]}, "notes": ["Its formula, as written here, counts as 2 formula units."], "structure": {"cell": {"a": 6.661, "b": 10.378, "c": 17.941, "beta": 107.47}, "sites": [["In", "4e", -0.0001, 0.1493, 0.3239], ["In", "4e", 0.0027, 0.1791, 0.0114], ["P", "4e", 0.1728, 0.0096, 0.8534], ["P", "4e", 0.1762, 0.5133, 0.6866], ["P", "4e", 0.175, 0.0031, 0.5166], ["S", "4e", 0.2538, 0.5069, 0.5833], ["S", "4e", 0.2534, 0.5132, 0.9176], ["S", "4e", 0.253, 0.1763, 0.9175], ["S", "4e", 0.2573, 0.0232, 0.7553], ["S", "4e", 0.2574, 0.6603, 0.0835], ["S", "4e", 0.2641, 0.6556, 0.4126], ["S", "4e", 0.2647, 0.6746, 0.7492], ["S", "4e", 0.2649, 0.1528, 0.2444], ["S", "4e", 0.2669, 0.1559, 0.5881]], "relaxed_in": "LDA", "starting_structure": "a measured one from the Crystallography Open Database", "before_relaxation": {"space_group": "P2_1/c", "cell": {"a": 6.842, "b": 10.528, "c": 18.266, "beta": 107.67}, "sites": [["In", "4e", 0.0017, 0.1505, 0.3237], ["In", "4e", 0.0024, 0.1801, 0.012], ["P", "4e", 0.1702, 0.008, 0.8538], ["P", "4e", 0.1697, 0.5129, 0.6851], ["P", "4e", 0.1706, 0.0023, 0.5161], ["S", "4e", 0.2454, 0.5045, 0.5837], ["S", "4e", 0.2462, 0.5104, 0.918], ["S", "4e", 0.2476, 0.1735, 0.9162], ["S", "4e", 0.2523, 0.0173, 0.7567], ["S", "4e", 0.2518, 0.6574, 0.0814], ["S", "4e", 0.259, 0.6532, 0.4138], ["S", "4e", 0.2588, 0.674, 0.7457], ["S", "4e", 0.261, 0.149, 0.2445], ["S", "4e", 0.2622, 0.155, 0.5847]]}}, "values": {"volume_Å3_per_atom": 21.13, "density_g_per_cm3": 3.43, "formation_energy_eV_per_atom": -0.398, "band_gap_eV": 1.5, "least_direct_gap_eV": 1.59, "magnetic_order": "none"}, "measured": ["Measured at an unlisted temperature: a = 6.842 Å, b = 10.528 Å, c = 18.266 Å and β = 107.67° (Diehl and Carpentier, Acta Crystallographica B 34, 1097, 1978; COD 2106499). The relaxed volume is 5.6% smaller. In the measured cell, the relaxed fractional coordinates put every atom within 0.08 Å of its measured place."], "notes_on_the_results": {"notes": ["Relaxed In₄(P₂S₆)₃ (its formula unit is taken as In₂P₃S₉): space group P2_1/c, 56 atoms in the primitive cell, 21.13 Å³ per atom, 3.43 g/cm³", "Neighbours: In1 and In2 have 6 S at 2.54 to 2.72 Å [InS₆ octahedron, angles 80 to 105°]. P1, P2 and P3 have 3 S at 2.00 to 2.07 Å and 1 P at 2.22 to 2.23 Å. S1, S3 and S5 have 1 P at 2.05 to 2.07 Å and 2 In at 2.62 to 2.72 Å. S2, S4, S6, S7, S8 and S9 have 1 P at 2.00 to 2.02 Å and 1 In at 2.54 to 2.61 Å (P–S–In 97 to 105°). The shortest In–In distance is 3.74 Å.", "The strongest bonds, judged by their lengths, form layers, and the shortest contact between those is S–S at 3.55 Å.", "Formation energy: −0.398 eV per atom, from tetragonal In (space group I4/mmm), black P (space group Cmce; measured enthalpies usually start from red P or else from white P, which lies higher) and orthorhombic S₈ (space group Fddd).", "Magnetism: no moments survive from a start with parallel spins.", "Band gap (LDA): 1.50 eV, indirect, from the zone-boundary point k = (0.5, 0, 0) to Γ. The least direct gap is 1.59 eV, at Γ. Here k is in the reciprocal axes of the conventional cell."]}, "run_times": {"this_calculation": ["The learned potential PET-MAD, first guess at the structure, which DFT may not use (56 atoms): 12 s on 4 vCPUs (Intel Xeon).", "LDA single point (56 atoms, 12 k-points, spin-polarised): 22 s on 16 vCPUs (AMD EPYC).", "LDA relaxation, 2 runs (56 atoms): 19 s (36 k-points, 2 steps) and 47 s (12 k-points, 10 steps) on 16 vCPUs.", "LDA single point with band energies, 2 runs (56 atoms, 12 k-points): 12 s (bands at 11 k-points) and 27 s (bands at 35 k-points) on 16 vCPUs (AMD EPYC).", "Together these used 35 vCPU-minutes."]}}